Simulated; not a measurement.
{"formula": "C30H36N2O2", "space_group": "P-1", "property": "effective masses", "method": {"name": "r²SCAN+rVV10 without spin–orbit coupling or phonons, as the bare bands' conductivity masses, averaged over each edge's carriers at 300 K", "program": "The DFT code and BoltzTraP2 26.3.1"}, "notes": ["A carrier's mass is the harmonic mean over directions.", "The distance to the next band is the least at one k-point, among the states within 0.1 eV of the edge.", "A density-of-states mass gives the effective density of states at 300 K, and can lie under the conductivity mass where a band isn't parabolic.", "Values are capped at 50 mₑ. A heavier mass is only rough, and the interpolation's noise can make it far too light.", "Coordinates of k are in the reciprocal axes of the conventional cell.", "The remaining notes are on the crystal's structure and ground state.", "In a crystal of molecules, the gap in r²SCAN+rVV10 was typically 35 to 45% narrower than by G₀W₀ in our tests."], "structure": {"cell": {"a": 5.247, "b": 6.583, "c": 16.885, "alpha": 87.02, "beta": 82.76, "gamma": 89.08}, "sites": [["C", "2i", 0.025, 0.0914, 0.2619], ["C", "2i", 0.0315, 0.8209, 0.0462], ["C", "2i", 0.0496, 0.2755, 0.2179], ["C", "2i", 0.0816, 0.6343, 0.096], ["C", "2i", 0.1307, 0.6694, 0.8336], ["C", "2i", 0.1725, 0.159, 0.9995], ["C", "2i", 0.1728, 0.0439, 0.7442], ["C", "2i", 0.2029, 0.9811, 0.0448], ["C", "2i", 0.1867, 0.2443, 0.6967], ["C", "2i", 0.2741, 0.4081, 0.4132], ["C", "2i", 0.2714, 0.2062, 0.4613], ["C", "2i", 0.3316, 0.8013, 0.8399], ["C", "2i", 0.3506, 0.986, 0.7963], ["C", "2i", 0.4557, 0.3305, 0.6742], ["C", "2i", 0.4572, 0.5308, 0.6245], ["H", "2i", 0.0774, 0.1653, 0.4881], ["H", "2i", 0.0667, 0.3568, 0.7302], ["H", "2i", 0.098, 0.2268, 0.6421], ["H", "2i", 0.1645, 0.0522, 0.3026], ["H", "2i", 0.1477, 0.4001, 0.3666], ["H", "2i", 0.2065, 0.3754, 0.2236], ["H", "2i", 0.1931, 0.5284, 0.4517], ["H", "2i", 0.2997, 0.435, 0.8938], ["H", "2i", 0.3067, 0.282, 1.0011], ["H", "2i", 0.3599, 0.9638, 0.0804], ["H", "2i", 0.3463, 0.0834, 0.4234], ["H", "2i", 0.3925, 0.2111, 0.5094], ["H", "2i", 0.3339, 0.5186, 0.5771], ["H", "2i", 0.372, 0.6516, 0.662], ["H", "2i", 0.424, 0.7818, 0.3595], ["H", "2i", 0.4534, 0.6465, 0.272], ["H", "2i", 0.4733, 0.7565, 0.879], ["H", "2i", 0.5074, 0.0863, 0.8031], ["O", "2i", 0.3002, 0.5929, 0.1125], ["N", "2i", 0.1261, 0.4832, 0.8789]], "relaxed_in": "r²SCAN+rVV10", "starting_structure": "a measured one from the Crystallography Open Database"}, "values": {"electron_mass_mₑ": 3.8, "electron_masses_by_direction_mₑ": {"at 7° from the normal to the ac plane": 2.1, "at 6° from a": 3.1, "normal to the ab plane": "over 50"}, "electron_density_of_states_mass_mₑ": 3.2, "effective_density_of_conduction_states_at_300_K_per_cm3": 1.5e+20, "conduction_bottom_at": "zone-boundary point k = (0.5, 0, 0.5)", "distance_to_the_next_conduction_band_eV": 1.14, "hole_mass_mₑ": 5.1, "hole_masses_by_direction_mₑ": {"along b": 2.9, "at 2° from a": 4.2, "normal to the ab plane": "over 50"}, "hole_density_of_states_mass_mₑ": 4.6, "effective_density_of_valence_states_at_300_K_per_cm3": 2.5e+20, "valence_top_at": "zone-boundary point k = (0, 0, 0.5)", "distance_to_the_next_valence_band_eV": 0.04}, "ground_state": {"method": "r²SCAN+rVV10", "program": "dft", "energy_above_hull_meV_per_atom": 109, "magnetic_order": "none"}, "notes_on_the_results": {"notes": ["Electrons, whose edge lies at the zone-boundary point k = (0.5, 0, 0.5): 2.10 mₑ at 7° from the normal to the ac plane, 3.13 at 6° from a and over 100000 normal to the ab plane, with a harmonic mean of 3.77. Their density-of-states mass, with all bands and valleys, is 3.24 mₑ. At the edge's own wavevector, the next band lies 1.27 eV higher. Among the states within 0.1 eV of the edge, that vertical distance falls to about 1.14 eV.", "Holes, whose edge lies at the zone-boundary point k = (0, 0, 0.5): 2.85 mₑ along b, 4.19 at 2° from a and 1500 normal to the ab plane, with a harmonic mean of 5.09. Their density-of-states mass, with all bands and valleys, is 4.60 mₑ. At the edge's own wavevector, the next band lies 0.05 eV lower. Among the states within 0.1 eV of the edge, that vertical distance falls to about 0.04 eV."], "on_the_method": {"known_error": "We have no test on crystals of molecules or on bands as narrow as its electrons' and holes', whose masses depend strongly on the functional, and whose real carriers often hop as small polarons."}}, "run_times": {"this_property": ["r²SCAN+rVV10 single point with band energies, 6 runs (70 atoms, 24 k-points): from 28 s (bands at 51 k-points) to 87 s (bands at 290 k-points) on 16 vCPUs, summing to 5.1 min.", "BoltzTraP2, band interpolation and Boltzmann transport (70 atoms, 3 bands, 560 irreducible k-points): 3 s on 4 vCPUs (AMD EPYC).", "Together these used 82 vCPU-minutes."]}}